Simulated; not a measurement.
{"formula": "La2Pd3SnGe4", "space_group": "P-4m2", "property": "optical response and colour of a metal", "method": {"name": "r²SCAN", "program": "dft", "known_error": "In our tests on 21 metals, its reflectance near 633 nm missed the measured one by 4 percentage points in the median, but by 19 to 28 in copper, TiN and AuAl₂, and in an earlier test by 38 in VN."}, "notes": ["The spectrum is that of independent particles, without local fields or spin–orbit coupling. The free electrons' damping isn't calculated, but taken as 0.1 eV. The transitions between bands are smeared by 0.1 eV, and their lifetimes, which would smooth peaks and dips, are left out.", "A reflectance is a flat surface's at normal incidence, and the colour is that of its mirror reflection in daylight. They and ε are means over polarisations. The film is free-standing and has that mean ε, and the sunlight is AM1.5G. The sphere is far smaller than the wavelength, and a value for a range is a mean over photon energy. The dip is the lowest clear local minimum from 390 to 750 nm, and its place is only rough.", "r²SCAN misplaces the f levels of La, so the transitions from or to them are unreliable.", "The lowest plasmon is taken as the first energy at which ε₁ rises through zero with an ε₂ under 2, or under 5 if that zero is sharp. The strongest peak of energy loss can lie far higher. Over 8 eV ε₁ often grazes zero, so the plasmon can be many eV wide, and another zero could have counted. Its energy hasn't been tested against measurement."], "values": {"unscreened_plasma_energy_of_free_electrons_eV": 3.9, "least_unscreened_plasma_energy_over_polarisations_eV": 1.82, "polarisation_of_plasmon_and_onset": "across c", "lowest_plasmon_eV": 13.42, "interband_onset_eV": null, "reflectance_percent": {"450 nm": 50, "550 nm": 52, "633 nm": 56, "650 nm": 54}, "permittivity_at_633_nm": {"ε1": 0.83, "ε2": 24}, "dip_in_reflectance": {"wavelength_nm": 710, "reflectance_percent": 52}, "interband_ε2": {"0.5 eV": 59, "0.75 eV": 31, "1 eV": 27, "1.25 eV": 26, "1.5 eV": 21, "2 eV": 23, "3 eV": 13, "5 eV": 8.3}, "colour_CIELAB": {"L*": 78, "a*": 2, "b*": 3, "C*": 3}, "sunlight_absorbed_by_an_opaque_piece_percent": 43, "daylight_through_a_10_nm_film_percent": 24, "width_of_hyperbolic_range_eV": 0.0, "absorption_of_a_small_sphere_in_water_um2_per_um3": {"400 to 700 nm": 15, "700 to 1350 nm": 5.9}, "mean_interband_ε2_from_800_to_2500_nm": 30}, "structure": {"cell": {"a": 4.385, "c": 10.661}, "sites": [["La", "2g", 0, 0.5, 0.2664], ["Pd", "1a", 0, 0, 0], ["Pd", "2g", 0, 0.5, 0.6183], ["Sn", "1b", 0.5, 0.5, 0], ["Ge", "1c", 0.5, 0.5, 0.5], ["Ge", "1d", 0, 0, 0.5], ["Ge", "2g", 0, 0.5, 0.8479]], "relaxed_in": "r²SCAN", "starting_structure": "a calculated one from the Alexandria database"}, "ground_state": {"method": "r²SCAN", "program": "dft", "energy_above_hull_meV_per_atom": 50, "magnetic_order": "none"}, "notes_on_the_results": {"notes": ["The free electrons' plasma energy is 3.90 eV (4.6 across c and 1.8 along c). The plasmon is given for light polarised across c, where the crystal conducts best. That polarisation's ε₁ first rises through zero at 1.57 eV, but with an ε₂ of 18 that is too damped to count as a plasmon. The lowest zero that is sharp, or has little loss, is the plasmon at 13.42 eV.", "For light polarised across c, the ε₂ of the transitions between bands is already over 1 at 0.3 eV, the lowest energy that is looked at, so no onset is given. A clear window, in which it stays under 1 just above the plasmon, is looked for only where the plasmon lies under 5 eV.", "The absorption of a small sphere of it in water has no strong, clear peak between 0.5 and 5 eV, but rises to 54 μm² per μm³ by 5 eV. The sphere's plasmon needs ε₁ near −3.5 and a small ε₂.", "From 1.98 eV to 3.14 eV, ε₁ is negative for one polarisation and positive for another, and that is the widest of several such stretches. But to count as hyperbolic it has to be larger in size than ε₂ in both, and no such range is 0.05 eV wide. Within that stretch it comes nearest at 2.92 eV, where ε is −2.3 + 13i across c and 1.6 + 15i along c."]}, "run_times": {"this_property": ["r²SCAN single point with independent-particle optics (10 atoms, 294 k-points, 147-point k-mesh for the optics, 172 bands, k·p interpolation between the k-points): 90 s on 4 vCPUs (AMD EPYC)."]}}